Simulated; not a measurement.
{"formula": "SrAuSi3", "space_group": "I4mm", "property": "surface energy and work function", "of": {"face": "(1 0 1)", "terminations": ["Si, with Au at 0.50 Å beneath it as cut", "Sr, with Si at 1.04 Å beneath it as cut"]}, "method": {"name": "r²SCAN on a slab", "program": "dft", "known_error": "In our r²SCAN tests, work functions were 0.2 eV too low on average and up to 0.7 (37 faces of 16 crystals), and five elements' mean surface energies within 21% of measurement; compounds' are untested."}, "notes": ["The surface stress is rough: in our test on one face of a metal, it went from 0.8 to 1.9 N/m with the mesh and the thickness.", "The cut breaks 25.0 Sr–Si (3.27 to 3.38 Å), 8.3 Sr–Au (3.40 Å), 4.2 Au–Si (2.52 Å) and 4.2 Si–Si (2.53 Å) bonds per nm², for the two new faces together.", "The slab's two sides differ, so its energy and stress are their means, and any pair of numbers is in the order of the terminations.", "The slab is bare and stoichiometric. A learned potential (PET-OMat) chose its cut and starting positions, from which r²SCAN relaxed it, with its middle held. A reconstruction may have been missed, and no other thickness was tried.", "The values leave out spin–orbit coupling."], "caution": "Some of these results are doubtful; see the notes after them.", "values": {"mean_surface_energy_J_per_m2": 1.0, "work_function_eV": [4.85, 2.16], "mean_tensile_surface_stress_averaged_over_directions_N_per_m": 0.6, "outer_atoms_move_out_from_slab_middle_A": [{"Si": -0.28}, {"Sr": -0.22}]}, "structure": {"cell": {"a": 4.42, "c": 9.936}, "sites": [["Sr", "2a", 0, 0, 0], ["Au", "2a", 0, 0, 0.3656], ["Si", "2a", 0, 0, 0.6195], ["Si", "4b", 0, 0.5, 0.2431]], "relaxed_in": "r²SCAN", "starting_structure": "a calculated one from the Materials Project", "slab": {"atoms": 20, "thickness_A": 16.2, "surface_cell": {"a": 4.42, "b": 5.87, "gamma": 112.1}}}, "ground_state": {"method": "r²SCAN", "program": "dft", "energy_above_hull_meV_per_atom": 77, "magnetic_order": "none"}, "notes_on_the_results": {"notes": ["The final run, on a finer mesh than the relaxation's, leaves forces of up to 0.12 eV/Å, so the moves are rough.", "Another cut of this face gives 0.93 J/m², as the mean of its two sides."]}, "run_times": {"this_property": ["The learned potential PET-OMat, first guess at the structure, which DFT may not use (5 atoms): 13 s on 4 vCPUs (AMD EPYC).", "The learned potential PET-OMat, screening and relaxations of candidate slabs, 3 runs (at most 112 atoms): from 42 s (1 face) to 2.1 min (12 faces) on 16 vCPUs (AMD EPYC), summing to 3.7 min.", "r²SCAN relaxation in a fixed cell, 6 runs (cell with vacuum): from 13 s (15 atoms, 81 k-points, 4 steps) to 2.9 min (40 atoms, 35 k-points, 9 steps) on 16 vCPUs (AMD EPYC), summing to 8.9 min.", "r²SCAN single point, 7 runs: from 30 s (20 atoms, 169 k-points, cell with vacuum) to 2.7 min (40 atoms, 70 k-points, cell with vacuum) on 16 vCPUs (AMD EPYC), summing to 9.0 min.", "r²SCAN single point, 4 runs: from 32 s (15 atoms, 169 k-points, cell with vacuum) to 68 s (5 atoms, 2,873 k-points) on 4 vCPUs (AMD EPYC), summing to 3.3 min.", "Together these used 6.0 vCPU-hours.", "These runs were for 6 cuts of its faces together."]}}